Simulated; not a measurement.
{"formula": "La2Ag3Zn", "space_group": "Pmm2", "property": "orbital make-up of the electronic states", "method": {"name": "r²SCAN, with Löwdin's projections of the states", "program": "our DFT code", "known_error": "In our tests on 61 crystals, our DFT code and VASP agreed within 0.05 eV on a centre and 1 point on a share nine times in ten, but another choice of orbitals often changes a share by 10 to 60% of itself, and typically moves a centre by 0.1 eV, or by 0.3 for an early metal's d and 0.7 for a metal's p."}, "notes": ["Our DFT code projects the states on free atoms' orbitals, made orthogonal by Löwdin's method, and our own script averages over energy, so counts and shares are approximate.", "A shell's centre is the mean energy of the middle 80% of its filled states, over all its element's atoms, and its marks are the means around their 10% and 90% points. Its count includes its share of the bonds, so a formally empty shell has one too.", "In our tests against measurement (in arXiv:1505.05245 and arXiv:2007.11150), r²SCAN put the d states of Zn and Cd 1.6 to 3.2 eV too high.", "Energies are from the Fermi level, and states are counted down to −12 eV, or −17 for La 5d and Zn 3d. A shell may have gaps between its marks, so its centre is a mean and needn't be a level. Weight in a distant band can pull a mark far out, and the centre too.", "Densities of states are of both spins, and are converged to about 5%, except beside narrow peaks and in dips. Those at the Fermi level are averaged over about 0.1 eV, so beside a steep edge they take in its tail.", "The rest of the states lies in shells that aren't named, such as most elements' outer s, or in no orbital, as between the atoms. Most metals' empty p shells aren't projected on, so their neighbours' counts and shares take in part of that weight.", "The d shell of La is wide enough to take in part of the neighbours' states, so its weight in the filled states and at the Fermi level can be too high.", "The f shell of La is empty in the free atom, so its count is mixed in from other states, and its weight in the filled states and at the Fermi level depends much on the projection."], "values": {"filled_shells": {"La 5d": {"electrons_per_atom": 2.4, "centre_eV": -1.96, "lower_mark_eV": -5.4, "upper_mark_eV": -0.2}, "La 4f": {"electrons_per_atom": 0.2, "centre_eV": -1.59, "lower_mark_eV": -5.4, "upper_mark_eV": -0.1}, "Ag 4d": {"electrons_per_atom": 9.8, "centre_eV": -5.13, "lower_mark_eV": -5.9, "upper_mark_eV": -4.3}, "Zn 3d": {"electrons_per_atom": 9.9, "centre_eV": -7.33, "lower_mark_eV": -7.4, "upper_mark_eV": -7.1}}, "states_at_the_fermi_level_per_eV_per_atom": 0.67, "mean_states_per_eV_per_atom_in_ranges_from_the_fermi_level": {"−1.5 to 0 eV": 0.48, "−0.3 to 0 eV": 0.68, "0 to 0.3 eV": 0.73, "0 to 1.5 eV": 0.85}, "shares_at_the_fermi_level_percent": {"La 5d": 59, "La 4f": 7, "Ag 4d": 3, "the rest": 31}, "states_at_the_fermi_level_per_eV_per_atom_of_its_element": {"La 5d": 1.19, "La 4f": 0.14, "Ag 4d": 0.038, "Zn 3d": 0.008}}, "structure": {"cell": {"a": 3.74, "b": 4.734, "c": 8.207}, "sites": [["La", "1a", 0, 0, 0], ["La", "1b", 0, 0.5, 0.493], ["Ag", "1c", 0.5, 0, 0.3205], ["Ag", "1c", 0.5, 0, 0.6608], ["Ag", "1d", 0.5, 0.5, 0.8409], ["Zn", "1d", 0.5, 0.5, 0.1674]], "relaxed_in": "r²SCAN", "starting_structure": "a calculated one from the Open Quantum Materials Database"}, "ground_state": {"method": "r²SCAN", "program": "our DFT code", "energy_above_hull_meV_per_atom": 2, "magnetic_order": "none"}, "notes_on_the_results": {"notes": ["Within 1.5 eV of the Fermi level the density of states, per eV and atom and averaged over about 0.1 eV, is highest (1.10) at +0.60 eV. Within 1.5 eV of the Fermi level it is lowest (0.25) at −0.95 eV."]}, "run_times": {"this_property": ["Our DFT code, r²SCAN single point with density of states (6 atoms, 400 k-points, 2,016-point k-mesh for the density of states): 37 s on 16 vCPUs (AMD EPYC)."]}}